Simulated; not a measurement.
{"formula": "Rb2GeCl2F4", "space_group": "C2/m", "property": "orbital make-up of the electronic states", "method": {"name": "r²SCAN, with Löwdin's projections of the states", "program": "our DFT code", "known_error": "In our tests on 61 crystals, our DFT code and VASP agreed within 0.05 eV on a centre and 1 point on a share nine times in ten, but another choice of orbitals often changes a share by 10 to 60% of itself, and typically moves a centre by 0.1 eV, or by 0.3 for an early metal's d and 0.7 for a metal's p."}, "notes": ["Our DFT code projects the states on free atoms' orbitals, made orthogonal by Löwdin's method, and our own script averages over energy, so counts and shares are approximate.", "A shell's centre is the mean energy of the middle 80% of its filled states, over all its element's atoms, and its marks are the means around their 10% and 90% points. Its count includes its share of the bonds, so a formally empty shell has one too.", "What a shell has below the lowest energy that is counted, as in the 2s bands of N, O and F, is left out, so its count can be short.", "Energies are from the valence-band top, and states are counted down to −12 eV, or −17 for Rb 4p and Ge 4s. A shell may have gaps between its marks, so its centre is a mean and needn't be a level. Weight in a distant band can pull a mark far out, and the centre too.", "The shares of the highest filled and the lowest empty state are means over any states that are degenerate with them. Those within 0.3 eV can differ, since a flatter band nearby can outweigh that state.", "These states are calculated without spin–orbit coupling, which would split Rb 4p.", "The remaining notes are on the crystal's structure and ground state.", "The gap of a halide in r²SCAN is typically 25 to 35% too narrow, by our tests."], "caution": "Some of these results are doubtful; see the notes after them.", "values": {"filled_shells": {"Rb 4p": {"electrons_per_atom": 6.0, "centre_eV": -7.93, "lower_mark_eV": -8.2, "upper_mark_eV": -7.7}, "Ge 4s": {"electrons_per_atom": 0.7, "centre_eV": -7.22, "lower_mark_eV": -11.2, "upper_mark_eV": -6.5}, "Ge 4p": {"electrons_per_atom": 0.8, "centre_eV": -4.07, "lower_mark_eV": -4.5, "upper_mark_eV": -2.4}, "Cl 3p": {"electrons_per_atom": 5.5, "centre_eV": -0.69, "lower_mark_eV": -2.7, "upper_mark_eV": -0.1}, "F 2p": {"electrons_per_atom": 5.6, "centre_eV": -2.53, "lower_mark_eV": -4.8, "upper_mark_eV": -1.1}}, "shares_within_0.3_eV_of_the_valence_band_top_percent": {"Cl 3p": 89, "F 2p": 9, "the rest": 1}, "shares_within_0.3_eV_of_the_conduction_band_bottom_percent": {"Ge 4s": 33, "F 2p": 17, "Cl 3p": 10, "the rest": 40}, "shares_of_the_highest_filled_state_percent": {"Cl 3p": 90, "F 2p": 9, "the rest": 1}, "shares_of_the_lowest_empty_state_percent": {"Ge 4s": 29, "F 2p": 14, "Cl 3p": 8, "the rest": 49}}, "structure": {"cell": {"a": 11.847, "b": 6.133, "c": 5.125, "beta": 93}, "sites": [["Rb", "4i", 0.3603, 0, 0.3488], ["Ge", "2a", 0, 0, 0], ["Cl", "4i", 0.1783, 0, 0.8326], ["F", "8j", 0.0461, 0.2106, 0.2262]], "relaxed_in": "r²SCAN", "starting_structure": "a calculated one from the Alexandria database"}, "ground_state": {"method": "r²SCAN", "program": "our DFT code", "energy_above_hull_meV_per_atom": 54, "magnetic_order": "none"}, "notes_on_the_results": {"notes": ["The highest energy at which Rb 4p holds most of the states is −7.67 eV, and the next band begins 0.55 eV above that.", "The rest of the states lies in shells that aren't named, such as most elements' outer s, or in no orbital, as between the atoms. At the conduction-band bottom it is so large that the named shells are a poor description. Most metals' empty p shells aren't projected on, so their neighbours' counts and shares take in part of that weight."]}, "run_times": {"this_property": ["Our DFT code, r²SCAN single point with density of states (9 atoms, 5×5×5 k-mesh, 1,100-point k-mesh for the density of states): 34 s on 16 vCPUs (Intel Xeon)."]}}